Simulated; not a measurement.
{"formula": "La2CrPdAs2O2", "space_group": "P-4m2", "property": "Bader charges", "method": {"name": "r²SCAN, with Bader's analysis of the density", "program": "our DFT code", "known_error": "In our tests on over 100 crystals, our DFT code's and VASP's mean charges of an element differed by 0.01 e in the median, and by about 0.3 e at most, in perchlorates, where our DFT code's match a calculation with all the electrons."}, "notes": ["A Bader charge is not an oxidation state: in a salt it's usually smaller, and in an alloy it also counts how the atoms share the space.", "Our own script averages the atoms' charges, and gives any maximum of the density on a bond between two like atoms of a non-metal or metalloid to those atoms.", "Electrons between the atoms, as in an electride, count as an atom's unless the density has a maximum there.", "The remaining notes are on the crystal's structure and ground state.", "r²SCAN can give a metal moments that are too large, or that the real one lacks, and can choose the wrong order."], "structure": {"cell": {"a": 4.11, "c": 8.869}, "sites": [["La", "2g", 0, 0.5, 0.364], ["Cr", "1a", 0, 0, 0], ["Pd", "1b", 0.5, 0.5, 0], ["As", "2g", 0, 0.5, 0.8384], ["O", "1c", 0.5, 0.5, 0.5], ["O", "1d", 0, 0, 0.5]], "relaxed_in": "r²SCAN", "starting_structure": "a calculated one from the Open Quantum Materials Database"}, "values": {"mean_charges_e": {"La": 2.01, "Cr": 0.91, "Pd": -0.42, "As": -0.9, "O": -1.35}, "mean_basin_volumes_Å3": {"La": 19.7, "Cr": 12.7, "Pd": 19.9, "As": 25.5, "O": 13.4}}, "ground_state": {"method": "r²SCAN", "program": "our DFT code", "energy_above_hull_meV_per_atom": 0, "magnetic_order": "antiferromagnetic"}, "run_times": {"this_property": ["Our DFT code, r²SCAN single point with Bader charges (16 atoms, 288 k-points, spin-polarised): 68 s on 16 vCPUs (AMD EPYC)."]}}